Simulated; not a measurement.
{"formula": "Cs3Ag2CaCl9", "space_group": "P-3m1", "property": "electric field gradients and quadrupole couplings", "method": {"name": "r²SCAN+rVV10", "program": "dft", "known_error": "In our tests on 74 crystals, 83 quadrupole couplings of various elements lay typically 10% from the measured ones, and within 25% four times in five, though small ones can be far off."}, "notes": ["The gradients are for atoms at rest. Vzz is the tensor's principal value of largest size. A coupling is the size of eQVzz/h, for the isotope's tabulated quadrupole moment Q (Stone, IAEA, INDC(NDS)-0833, 2021). A site's number counts its element's sites in the structure's order."], "caution": "Some of these results are doubtful; see the notes after them.", "values": {"sites": {"Cs1": {"Vzz_1e21_V_per_m2": -0.68, "asymmetry": 0.0, "isotope": "133Cs", "quadrupole_coupling_size_MHz": 0.057, "highest_NQR_line_MHz": 0.012}, "Cs2": {"Vzz_1e21_V_per_m2": 0.51, "asymmetry": 0.0, "isotope": "133Cs", "quadrupole_coupling_size_MHz": 0.042, "highest_NQR_line_MHz": 0.009}, "Ag": {"Vzz_1e21_V_per_m2": -0.53, "asymmetry": 0.0}, "Ca": {"Vzz_1e21_V_per_m2": -0.54, "asymmetry": 0.0, "isotope": "43Ca", "quadrupole_coupling_size_MHz": 0.535, "highest_NQR_line_MHz": 0.115}, "Cl1": {"Vzz_1e21_V_per_m2": 24.1, "asymmetry": 0.01, "Vzz_axis": "towards a neighbouring Ag", "isotope": "35Cl", "quadrupole_coupling_size_MHz": 47.6, "highest_NQR_line_MHz": 23.8}, "Cl2": {"Vzz_1e21_V_per_m2": 10.3, "asymmetry": 0.02, "Vzz_axis": "along its bonds to Ag and Ca", "isotope": "35Cl", "quadrupole_coupling_size_MHz": 20.4, "highest_NQR_line_MHz": 10.2}}}, "structure": {"cell": {"a": 7.335, "c": 9.027}, "sites": [["Cs", "1a", 0, 0, 0], ["Cs", "2d", "1/3", "2/3", 0.3348], ["Ag", "2d", "1/3", "2/3", 0.8441], ["Ca", "1b", 0, 0, 0.5], ["Cl", "3e", 0.5, 0, 0], ["Cl", "6i", 0.1701, 0.8299, 0.6748]], "relaxed_in": "r²SCAN+rVV10", "starting_structure": "a calculated one from the Alexandria database"}, "ground_state": {"method": "r²SCAN+rVV10", "program": "dft", "energy_above_hull_meV_per_atom": 40, "magnetic_order": "none"}, "notes_on_the_results": {"notes": ["By Löwdin's projections, Cl1's p orbital along the axis of Vzz holds 1.59 electrons, and the two across it 1.91 each on average; Cl2's p orbital along the axis of Vzz holds 1.75 electrons, and the two across it 1.87 each on average. These counts move charge from anions to cations, so they compare only between sites with like neighbours, and to about 0.03 electron. In our tests such counts followed large changes of a gradient, but not always those of about 10%.", "At Cs1, Cs2, Ag and Ca, a coarser mesh of k-points may change the gradient by up to a quarter, or by 0.04 × 10²¹ V/m² where it is small.", "The remaining notes are on the crystal's structure and ground state.", "The ground state's Fermi level lies about 0.2 eV below a gap of about 4.1 eV, with 2 holes between them for every 15 atoms.", "By the formula's charges, there are holes on its Ag or its anions, which r²SCAN+rVV10 may spread too far. So the real crystal may have moments or a gap, as most other salts with such holes do in our calculations."]}, "run_times": {"this_property": ["r²SCAN+rVV10 single point with electric field gradients, 2 runs (15 atoms): 22 s (525 k-points) and 23 s (288 k-points) on 16 vCPUs (Intel Xeon).", "r²SCAN+rVV10 single point (15 atoms, 288 k-points): 25 s on 16 vCPUs (Intel Xeon).", "Together these used 19 vCPU-minutes."]}}